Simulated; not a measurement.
{"film": "amorphous Hf₂Si₂O₅N₂", "guest": "Nb", "method": "Plane-wave PAW DFT in our DFT code, at Γ, in fixed periodic cells with one added atom of the guest. Many starts were proposed by a learned potential, and r²SCAN found every structure here, with a cutoff of 330 eV, coarse grids and a held total spin. Energies are single points at those structures, with a free spin and the program's search for lower electronic states, in r²SCAN, r²SCAN+rVV10 and PBEsol at 570 eV, and in HSE06 and DD-PBE0 at 510 eV. (The cutoffs are smooth, and the program's warnings quote their upper ends, 10% higher.) Another method may prefer another site, spin or path than r²SCAN's. DD-PBE0 is PBE0 with 1/ε∞ of exact exchange, here 0.27. A full shell with a wide gap was tested for a magnetic state only in r²SCAN. There is no spin–orbit coupling, and no thermal or zero-point term. A cell's highest filled and lowest empty Kohn–Sham levels are given where they lie at the guest, shifted for its images, which can put them outside the gap.", "cells": "The film is modelled by 6 periodic cells, with no surface, which were chosen from 12 for a low energy, a wide gap and few dangling bonds. First the learned potential PET-MAD-S 1.6 quenched them from the melt at a median rate of about 70 K/ps, with springs to keep hot anions from pairing. r²SCAN, in an earlier build of our DFT code, then aged each by keeping whichever of over 100 local disturbances lowered it, and r²SCAN+rVV10 relaxed it to zero stress. This record uses 2 of them.", "check_against_measurements": "We found no measured energy of solution or charge level to check these against. Ten ions' bonds in silica, two silicate glasses and As₂Se₃ were a mean of 3.7% from those in X-ray absorption, and mostly too long, which missed our mark of 3%. The measured ions have compensating charges nearby, which these lack, and six are in a glass of another composition.", "known_errors": "Cells scatter by a median 0.14 eV, and in 10 trials another seed's first search moved the stablest energy by a mean of 0.15 eV (each about 6% of a typical one), and at worst by 0.65 eV. In cells four times as large, 9 energies at charge +1 moved by a mean of 0.02 eV (about 1%), 16 at +2 by 0.10 eV (2%), and 10 at higher charges by 0.25 eV (5%), and at worst by 0.53 eV. About a tenth of charged sites have a potential that is centred away from the guest, and can be further off. VASP's r²SCAN, at the same structures, differed from 21 energies of solution by a mean of 0.04 eV (1.5%). A search twice as hard found a site over 0.1 eV lower for 16 of 81 charges, and ended that much higher for 3. Real films have rarer and deeper sites, and other defects, than a few small cells do, and their density may differ.", "film_alone": {"atoms_in_a_cell": {"Hf": 20, "N": 20, "O": 50, "Si": 20}, "density_g_per_cm3": 6.31, "r²SCAN_permittivity_at_Γ_as_a_median_of_three_cells": {"static": 11.9, "optical": 3.76}, "gap_at_Γ_eV": {"r²SCAN": 3.48, "r²SCAN+rVV10": 3.44, "PBEsol": 3.03, "HSE06": 4.38, "DD-PBE0": 5.3}}, "definitions": "An energy of solution is that of moving one atom from its own crystal (bcc Nb, relaxed in each semilocal method on a dense mesh), or from the vacuum, to the lowest site found in a cell. Any electrons go to or from the middle of that method's gap. A real contact sets another Fermi level, and each eV higher adds the charge × 1 eV, so a negative energy needn't mean that the metal dissolves. A charge is the whole cell's, and needn't be the guest's oxidation state. Its images are corrected by Kumagai and Oba's scheme. Charges from 0 to +5 were tried. A learned potential relaxed over 100 starts in a cell, in its voids and its bonds, and at each charge r²SCAN relaxed the lowest few and some others. In cell 2 r²SCAN also started from low sites found there for Ta. The guest replaces no atom, so a slow reaction with the film could end lower. A charge has values only if r²SCAN leaves no loose electron, hole or spin in the film in at least half of the cells, though the film's own bonds may take up or give a pair of electrons. A level under 0 or over the gap lies in a band. Two of the film's atoms count as bonded up to 0.33 Å over their covalent radii's sum, unless both are Si, Ge, B or P and they share two or more N, O or C neighbours. A bond is listed as broken or made only if their distance also changes by over 0.5 Å, and a metal's contacts with metals, Si or Ge aren't listed.", "stablest_charge_at_mid-gap": {"r²SCAN": "+3", "r²SCAN+rVV10": "+3", "PBEsol": "+3", "HSE06": "+3", "DD-PBE0": "+3"}, "its_mean_energy_of_solution_eV": {"from_its_crystal": {"r²SCAN": 0.11, "r²SCAN+rVV10": -0.12, "PBEsol": 0.38}, "from_the_free_atom": {"r²SCAN": -6.31, "r²SCAN+rVV10": -6.88, "PBEsol": -7.33, "HSE06": -6.43, "DD-PBE0": -6.49}}, "references'_moments_μB": {"the_free_atom": 5.0}, "mean_charge_levels_over_the_valence_edge_eV": {"r²SCAN": {"+5/+4": 0.66, "+4/+3": 1.42, "+3/+2": 2.17, "+2/0": 2.58}, "r²SCAN+rVV10": {"+5/+4": 0.64, "+4/+3": 1.44, "+3/+2": 2.15, "+2/0": 2.58}, "PBEsol": {"+5/+4": 0.68, "+4/+3": 1.37, "+3/+2": 1.95, "+2/0": 2.27}, "HSE06": {"+5/+4": 1.25, "+4/+3": 2.0, "+3/+2": 2.78, "+2/0": 3.19}, "DD-PBE0": {"+5/+4": 1.69, "+4/+3": 2.49, "+3/+2": 3.26, "+2/0": 3.68}}, "methods_agree_on": {"the_stablest_charge": true, "the_sign_from_its_crystal": false, "the_sign_from_the_free_atom": true}, "by_charge": {"0": {"mean_from_its_crystal_eV": {"r²SCAN": 2.22, "r²SCAN+rVV10": 2.03, "PBEsol": 2.33}, "mean_from_the_free_atom_eV": {"r²SCAN": -4.2, "r²SCAN+rVV10": -4.73, "PBEsol": -5.37, "HSE06": -3.84, "DD-PBE0": -3.81}, "r²SCAN_lowest_sites": {"cell 1": {"from_its_crystal_eV": 2.2, "film's_bonds_changed": {"broken": {"Hf–O": 2, "Si–O": 1}, "made": {"Hf–O": 4}}, "neighbours_Å": "O 2.07, O 2.12, O 2.12, N 2.21, Si 2.47", "guest's_Bader_charge_e": 1.43, "cell's_moment_μB": 1.0, "guest's_Hirshfeld_moment_μB": 0.7, "highest_filled_level": {"over_the_film's_valence_edge_eV": 1.9, "share_on_the_guest": 0.52}, "lowest_empty_level": {"over_the_film's_valence_edge_eV": 3.17, "share_on_the_guest": 0.57}, "atoms_within_3.6_Å_of_the_guest_xyz": "O 1.03 -1.55 -0.91; O -1.11 1.40 1.14; O 1.80 0.07 1.12; N -2.04 -0.22 -0.84; Si -1.06 0.31 -2.21; Hf 2.13 2.04 0.23; Hf 2.31 -1.86 0.64; Si -2.41 -1.86 -0.33; O 0.77 -2.55 1.83; O -1.17 -3.03 -0.36; O 2.49 0.53 -2.09; Hf -2.84 1.84 -0.46; N -1.38 1.96 -2.44; Hf 0.68 -1.41 -3.13; N -2.60 -1.93 1.36"}, "cell 2": {"from_its_crystal_eV": 2.24, "film's_bonds_changed": {"broken": {"Hf–O": 13, "Si–N": 1, "Si–O": 2}, "made": {"Hf–O": 8, "Si–O": 3}}, "neighbours_Å": "O 1.83, O 2.10, O 2.13, N 2.16", "guest's_Bader_charge_e": 1.49, "cell's_moment_μB": 1.0, "guest's_Hirshfeld_moment_μB": 0.08, "highest_filled_level": {"over_the_film's_valence_edge_eV": 2.52, "share_on_the_guest": 0.46}, "atoms_within_3.6_Å_of_the_guest_xyz": "O -0.13 1.21 -1.37; O 1.07 -1.63 -0.78; O 1.94 0.10 0.87; N -0.94 1.05 1.64; Hf -0.77 -2.28 -1.62; Hf -2.60 -1.03 1.75; Si -0.48 0.65 3.21; Hf 2.61 -1.89 1.01; O -2.22 -0.56 -2.57"}}}, "+2": {"mean_from_its_crystal_eV": {"r²SCAN": 0.53, "r²SCAN+rVV10": 0.32, "PBEsol": 0.81}, "mean_from_the_free_atom_eV": {"r²SCAN": -5.89, "r²SCAN+rVV10": -6.44, "PBEsol": -6.89, "HSE06": -5.84, "DD-PBE0": -5.88}, "r²SCAN_lowest_sites": {"cell 1": {"from_its_crystal_eV": 0.75, "charge_correction_in_that_eV": 0.38, "film's_bonds_changed": {"broken": {"Hf–O": 9, "Hf–N": 5, "Si–O": 2}, "made": {"Hf–N": 5, "Hf–O": 12, "Si–O": 2}}, "neighbours_Å": "O 2.01, N 2.02, O 2.08, O 2.12, O 2.33, O 2.84", "guest's_Bader_charge_e": 2.07, "cell's_moment_μB": 1.0, "guest's_Hirshfeld_moment_μB": 1.29, "atoms_within_3.6_Å_of_the_guest_xyz": "O 1.31 -0.31 1.49; N -1.26 1.58 -0.12; O 0.06 -0.92 -1.86; O -0.76 -1.61 1.14; O 1.11 1.45 -1.44; O -0.95 1.07 2.46; Si -1.65 2.13 1.41; Hf 2.16 -0.17 -2.18; Hf -0.52 2.59 -1.82; O 3.18 0.58 -0.19; O -2.27 -2.06 -1.35; Si -0.48 -0.34 -3.31; Hf 0.45 -1.64 2.90; O 1.26 3.11 0.58; O 1.52 -3.05 -0.10; O -1.51 0.95 -3.01; Hf -2.55 -2.32 0.78"}, "cell 2": {"from_its_crystal_eV": 0.32, "charge_correction_in_that_eV": 0.45, "film's_bonds_changed": {"broken": {"Hf–O": 13, "Si–N": 1, "Si–O": 2}, "made": {"Hf–O": 8, "Si–O": 3}}, "neighbours_Å": "O 1.81, O 2.04, N 2.09, O 2.10", "guest's_Bader_charge_e": 1.74, "cell's_moment_μB": 1.0, "guest's_Hirshfeld_moment_μB": 0.62, "highest_filled_level": {"over_the_film's_valence_edge_eV": 1.53, "share_on_the_guest": 0.47}, "atoms_within_3.6_Å_of_the_guest_xyz": "O -0.17 1.14 -1.40; O 1.86 0.02 0.82; N -1.02 0.93 1.57; O 0.93 -1.69 -0.83; Hf -0.88 -2.40 -1.66; Si -0.63 0.44 3.13; Hf 2.55 -1.98 0.98; Hf -2.82 -1.22 1.65; O -2.27 -0.70 -2.59; O -1.22 -1.13 3.19"}}}, "+3": {"mean_from_its_crystal_eV": {"r²SCAN": 0.11, "r²SCAN+rVV10": -0.12, "PBEsol": 0.38}, "mean_from_the_free_atom_eV": {"r²SCAN": -6.31, "r²SCAN+rVV10": -6.88, "PBEsol": -7.33, "HSE06": -6.43, "DD-PBE0": -6.49}, "r²SCAN_lowest_sites": {"cell 1": {"from_its_crystal_eV": 0.1, "charge_correction_in_that_eV": 0.85, "film's_bonds_changed": {"broken": {"Hf–O": 9, "Hf–N": 5, "Si–O": 2}, "made": {"Hf–N": 5, "Hf–O": 11, "Si–O": 2}}, "neighbours_Å": "O 2.01, N 2.01, O 2.08, O 2.10, O 2.33, O 2.86", "guest's_Bader_charge_e": 2.11, "cell's_moment_μB": 2.0, "guest's_Hirshfeld_moment_μB": 1.27, "highest_filled_level": {"over_the_film's_valence_edge_eV": 1.38, "share_on_the_guest": 0.68}}, "cell 2": {"from_its_crystal_eV": 0.12, "charge_correction_in_that_eV": 1.07, "film's_bonds_changed": {"broken": {"Hf–O": 13, "Si–N": 1, "Si–O": 2}, "made": {"Hf–O": 8, "Si–O": 3}}, "neighbours_Å": "O 1.79, O 1.94, N 2.00, O 2.09", "guest's_Bader_charge_e": 2.0, "cell's_moment_μB": 0, "highest_filled_level": {"over_the_film's_valence_edge_eV": 0.28, "share_on_the_guest": 0.36}, "lowest_empty_level": {"over_the_film's_valence_edge_eV": 2.02, "share_on_the_guest": 0.46}, "atoms_within_3.6_Å_of_the_guest_xyz": "O -0.24 1.00 -1.47; O 1.78 -0.08 0.77; N -1.07 0.80 1.49; O 0.75 -1.68 -0.99; Si -0.73 0.31 3.07; Hf -0.97 -2.54 -1.77; Hf 2.48 -2.10 0.94"}}}, "+4": {"mean_from_its_crystal_eV": {"r²SCAN": 0.43, "r²SCAN+rVV10": 0.17, "PBEsol": 0.52}, "mean_from_the_free_atom_eV": {"r²SCAN": -5.99, "r²SCAN+rVV10": -6.59, "PBEsol": -7.19, "HSE06": -6.23, "DD-PBE0": -6.33}, "r²SCAN_lowest_sites": {"cell 1": {"from_its_crystal_eV": 0.5, "charge_correction_in_that_eV": 1.69, "film's_bonds_changed": {"broken": {"Hf–O": 9, "Hf–N": 5, "Si–O": 2}, "made": {"Hf–N": 5, "Hf–O": 11, "Si–O": 2}}, "neighbours_Å": "O 1.92, N 1.98, O 2.00, O 2.02, O 2.28", "guest's_Bader_charge_e": 2.46, "cell's_moment_μB": 1.0, "guest's_Hirshfeld_moment_μB": 0.54, "highest_filled_level": {"over_the_film's_valence_edge_eV": 0.44, "share_on_the_guest": 0.43}, "lowest_empty_level": {"over_the_film's_valence_edge_eV": 1.5, "share_on_the_guest": 0.64}, "atoms_within_3.6_Å_of_the_guest_xyz": "O 1.25 -0.12 1.45; N -1.22 1.56 -0.09; O -0.82 -1.49 1.06; O 0.02 -0.84 -1.83; O 1.08 1.45 -1.38; O -1.01 1.11 2.50; Si -1.67 2.16 1.42; Hf 2.17 -0.12 -2.19; O 3.18 0.60 -0.24; Hf -0.51 2.66 -1.84; O -2.31 -1.95 -1.33; O 1.46 -2.97 -0.08; Hf 0.39 -1.55 2.90; Si -0.52 -0.27 -3.30; O 1.21 3.16 0.57; O -1.55 1.01 -2.99; Hf -2.65 -2.27 0.80"}, "cell 2": {"from_its_crystal_eV": 0.35, "charge_correction_in_that_eV": 1.26, "film's_bonds_changed": {"broken": {"Hf–N": 2, "Hf–O": 8}, "made": {"Hf–O": 10}}, "neighbours_Å": "N 1.87, O 2.00, N 2.10, O 2.25, O 2.34", "guest's_Bader_charge_e": 2.22, "cell's_moment_μB": 1.0, "guest's_Hirshfeld_moment_μB": 0.79, "highest_filled_level": {"over_the_film's_valence_edge_eV": 0.52, "share_on_the_guest": 0.67}, "lowest_empty_level": {"over_the_film's_valence_edge_eV": 2.02, "share_on_the_guest": 0.32}, "atoms_within_3.6_Å_of_the_guest_xyz": "N -1.10 -1.47 -0.33; O -1.19 1.15 -1.12; N -0.92 1.16 1.49; O 1.75 0.26 1.39; O 1.57 0.29 -1.71; N 1.96 2.44 -0.14; Hf -1.94 2.54 0.34; Hf 0.11 -2.98 -1.26; Si 2.30 1.82 1.39; Si 2.62 1.58 -1.48; O 0.02 -1.61 -3.02; Hf -3.17 -0.09 -1.31; Si -0.79 1.04 3.18; N 1.51 -3.13 0.47; Hf -1.03 1.25 -3.17; Hf 2.67 -1.59 1.73"}}}, "+5": {"mean_from_its_crystal_eV": {"r²SCAN": 1.5, "r²SCAN+rVV10": 1.24, "PBEsol": 1.35}, "mean_from_the_free_atom_eV": {"r²SCAN": -4.92, "r²SCAN+rVV10": -5.52, "PBEsol": -6.35, "HSE06": -5.29, "DD-PBE0": -5.37}, "r²SCAN_lowest_sites": {"cell 1": {"charge_correction_in_that_eV": 2.72, "film's_bonds_changed": {"broken": {"Hf–O": 8, "Hf–N": 4, "Si–O": 2}, "made": {"Hf–N": 4, "Hf–O": 11, "Si–O": 2}}, "neighbours_Å": "N 1.87, O 1.92, O 1.98, O 2.01, O 2.08, O 2.85", "guest's_Bader_charge_e": 2.75, "cell's_moment_μB": 0, "lowest_empty_level": {"over_the_film's_valence_edge_eV": 1.13, "share_on_the_guest": 0.63}}, "cell 2": {"from_its_crystal_eV": 1.68, "charge_correction_in_that_eV": 2.82, "film's_bonds_changed": {"broken": {"Hf–O": 4, "Hf–N": 1, "Si–N": 1}, "made": {"Hf–O": 3, "Si–N": 1}}, "neighbours_Å": "O 1.88, N 1.92, N 1.92, O 2.02, O 2.34", "guest's_Bader_charge_e": 2.66, "cell's_moment_μB": 0, "lowest_empty_level": {"over_the_film's_valence_edge_eV": 1.42, "share_on_the_guest": 0.46}, "atoms_within_3.6_Å_of_the_guest_xyz": "O 0.31 -1.03 -1.54; N 1.51 -0.60 1.02; N 0.46 1.86 -0.15; O -1.88 0.73 -0.06; O -1.48 -1.46 1.07; Si 2.97 -0.52 0.12; Hf -2.88 -1.04 -0.34; Si 2.08 2.33 0.10; Hf -1.48 2.82 0.35; Si 1.54 -2.04 -2.05; O 0.26 0.18 3.40; N 3.21 1.15 -0.34; Hf 1.40 -1.42 2.94; N 2.97 -1.49 -1.31"}}}}, "charges_with_no_value": {"+1": "In r²SCAN an electron lies in the film, away from the guest, in most or all of the cells."}, "doubts": ["Some of these results are doubtful; see the notes after them."], "notes_on_the_results": {"doubts": ["At charge 0 in cell 2, in r²SCAN, r²SCAN+rVV10, PBEsol and HSE06, an electron lies in the film, away from the guest.", "At charge 0 in cell 2, in DD-PBE0, much of the spin lies in the film, away from the guest.", "At charge +2 in cell 1, in r²SCAN, r²SCAN+rVV10, PBEsol, HSE06 and DD-PBE0, an electron lies in the film, away from the guest."]}, "run_times": ["the guest's starting places, by geometry alone, 2 runs: 8 s each on 4 vCPUs (AMD EPYC 9755).", "relaxations with a learned potential, and not DFT, 24 runs (111 atoms): 4 to 33 s each on one shared H100.", "relaxations at each charge, in r²SCAN at the searches' cutoff, in our DFT code, 2 runs (111 atoms): 244 to 268 s each on one H100.", "relaxations at each charge, in r²SCAN at the searches' cutoff, in our DFT code, 8 runs (111 atoms): 299 to 2,706 s each on 4 vCPUs (AMD EPYC, AMD EPYC 9755, Intel Xeon).", "single points in r²SCAN, then r²SCAN+rVV10, then PBEsol, with the search for lower states, in our DFT code, 14 runs (110 to 111 atoms): 100 to 1,066 s each on 8 vCPUs (AMD EPYC, AMD EPYC 9755).", "single points in HSE06, then DD-PBE0, with the search for lower states, in our DFT code, 2 runs (110 atoms): 17 to 23 s each on one H200.", "relaxations of the film with the guest taken out, in r²SCAN at the searches' cutoff, in our DFT code, 6 runs (110 atoms): 293 to 2,055 s each on 4 vCPUs (AMD EPYC 9755).", "single points in r²SCAN, with the search for lower states, in our DFT code, 6 runs (110 atoms): 101 to 713 s each on 8 vCPUs (AMD EPYC 9755).", "single points in HSE06, then DD-PBE0, with the search for lower states, in our DFT code, 12 runs (111 atoms): 18 to 70 s each on one H100.", "the free atom in r²SCAN, in our DFT code (1 atoms): 62 s on 8 vCPUs (AMD EPYC).", "the free atom in r²SCAN+rVV10, in our DFT code (1 atoms): 88 s on 8 vCPUs (AMD EPYC).", "the free atom in PBEsol, in our DFT code (1 atoms): 135 s on 8 vCPUs (AMD EPYC).", "the free atom in HSE06, in our DFT code (1 atoms): 79 s on 8 vCPUs (AMD EPYC).", "the free atom in DD-PBE0, in our DFT code (1 atoms): 92 s on 8 vCPUs (AMD EPYC 9755).", "the guest's own crystal, relaxed in r²SCAN, in our DFT code (1 atoms): 11 s on 8 vCPUs (AMD EPYC).", "the guest's own crystal, relaxed in r²SCAN+rVV10, in our DFT code (1 atoms): 13 s on 8 vCPUs (AMD EPYC).", "the guest's own crystal, relaxed in PBEsol, in our DFT code (1 atoms): 10 s on 8 vCPUs (AMD EPYC)."]}